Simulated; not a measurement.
{"material": "amorphous SiO₂ on Ga₂AsP", "family": "amorphous insulators on silicon, germanium and other cubic channels", "design": {"channel": "Ga2AsP", "host": "Si", "guest": null, "share": 0.5, "nitrogen": 0}, "what": "one periodic stack of amorphous SiO₂ and Ga₂AsP(001), with two interfaces", "formula": "Ga48As20O106P20Si47", "method": "A stack is periodic, with two abrupt interfaces on Ga₂AsP(001), and has no native oxide, interlayer, hydrogen or fixed charge. Both of the channel's faces end in Ga. The insulator has just enough extra anions to take the electrons of the faces' cut bonds. The channel is an unstrained, ordered cell of eight atoms, and not a random alloy. The insulator was melted and quenched between the faces by the learned potential PET-MAD, with every mass set to 25 u, under restraints that keep the channel whole, its back bonds free of anions, the anions apart and the film unpolarised. Then r²SCAN relaxed it for up to about eight steps at one k-point, with the channel's inner planes held, and lined up the two sides by the potentials at their atoms. The insulator's edges are medians over 6 cells of the glass alone, which PET-MAD quenched and r²SCAN relaxed. They are from PBE0 with 1/ε∞ of exact exchange, in one snapshot of PET-MAD's zero-point and 300 K vibrations. The channel's edges are HSE06's at r²SCAN's lattice, with the valence edge raised as spin–orbit coupling raises r²SCAN's. The code is our DFT code, but for the channel's lattice and spin–orbit shift and the glass's ε∞, which are VASP's.", "check_against_measurements": {"summary": "This method failed its check, against internal photoemission from one group on 12 channels and photoemission from seven groups on silicon. Between channels, a change in the insulator's conduction edge over the channel's valence edge was 0.68 eV off (root mean square), where 0.5 was allowed and predicting no change gives 0.70. A change of insulator was 0.69 eV off for electrons, against 0.64, and 0.87 for holes, against 0.92. Without silica, both were about twice as far off as predicting no change. Against internal photoemission, the conduction edges of insulators other than silica lay 0.5 eV too low on silicon, on average, and 0.5 eV too high on germanium. Barriers for holes were 0.7 eV too high on average, and Al₂O₃'s and HfO₂'s on silicon 0.9 to 2.3 eV too high. Nine of the alloy channels weren't compared, SiGe among them. The channel's gap, which the barrier for electrons subtracts, is unchecked, as are the density, the permittivity and the bonds.", "properties": {}}, "caveats": ["The potential feels no long-range field, and it sets where the ions near the interface end up, and so the interface's dipole. Melting eight pairs again in r²SCAN moved their mean barriers by up to 0.7 eV, and the standard errors leave that out.", "A stack has a gap if r²SCAN gives it over 0.3 eV at its one k-point. The others are averaged in, and the mean is unsound if they are the majority.", "By our own rule, a cell is partly crystallised if its cations' strongest Bragg peak is over half a perfect crystal's. Glassy ones have 0.15 to 0.4 of it, and some lie between.", "The hybrid's gaps of these glasses can miss those of real films by about 2 eV either way. Silica's is 9.9 eV against a measured 8.9 (Afanas'ev and Stesmans, 2000)."], "this_stack": {"electron_barrier_ev": 3.879, "hole_barrier_ev": 4.136, "r2scan_gap_at_one_k_point_ev": 1.702}, "mean_of_all_stacks": {"electron_barrier_ev": 3.766, "hole_barrier_ev": 4.249, "percent_with_a_gap": 90.0}, "partly_crystallised": false, "strongest_bragg_peak_of_the_cations": 0.282, "mean_atom_of_the_channel_faces": {"bonds_to_insulator_anions": 1.75, "bonds_to_insulator_cations": 0.125, "bonds_along_the_face": 0.0, "share_with_under_four_bonds": 0.312}, "largest_force_left_ev_angstrom": 0.063, "quench_ps": 13.8, "structure_from_learned_potential": {"lattice_angstrom": [[11.115, 0.0, 0.0], [0.0, 11.115, 0.0], [0.0, 0.0, 32.96]], "sites_fractional": [["Ga", 0.991, 0.9945, 0.4235], ["Ga", 0.2238, 0.218, 0.4237], ["Ga", 0.958, 0.4567, 0.4102], ["Ga", 0.2825, 0.787, 0.4264], ["Ga", 0.5256, 0.0072, 0.4146], ["Ga", 0.7244, 0.2372, 0.4173], ["Ga", 0.5081, 0.4967, 0.4165], ["Ga", 0.7769, 0.7872, 0.4296], ["P", 0.1267, 0.3682, 0.3815], ["As", 0.3681, 0.1223, 0.3804], ["P", 0.1309, 0.8757, 0.3844], ["As", 0.3709, 0.6304, 0.3833], ["P", 0.6265, 0.3811, 0.3758], ["As", 0.8876, 0.1329, 0.38], ["P", 0.6294, 0.8542, 0.3806], ["As", 0.8729, 0.6334, 0.3826], ["Ga", 0.0082, 0.2499, 0.336], ["Ga", 0.2434, 0.9992, 0.3376], ["Ga", 0.0068, 0.7497, 0.3377], ["Ga", 0.2436, 0.501, 0.3381], ["Ga", 0.5017, 0.2483, 0.3372], ["Ga", 0.7306, 0.017, 0.3475], ["Ga", 0.5049, 0.7457, 0.3372], ["Ga", 0.7487, 0.5082, 0.3365], ["P", 0.125, 0.125, 0.2951], ["As", 0.375, 0.375, 0.2951], ["P", 0.125, 0.625, 0.2951], ["As", 0.375, 0.875, 0.2951], ["P", 0.625, 0.125, 0.2951], ["As", 0.875, 0.375, 0.2951], ["P", 0.625, 0.625, 0.2951], ["As", 0.875, 0.875, 0.2951], ["Ga", 0.0044, 0.0, 0.2529], ["Ga", 0.2456, 0.25, 0.2529], ["Ga", 0.0044, 0.5, 0.2529], ["Ga", 0.2456, 0.75, 0.2529], ["Ga", 0.5044, 0.0, 0.2529], ["Ga", 0.7456, 0.25, 0.2529], ["Ga", 0.5044, 0.5, 0.2529], ["Ga", 0.7456, 0.75, 0.2529], ["P", 0.125, 0.375, 0.2108], ["As", 0.375, 0.125, 0.2108], ["P", 0.125, 0.875, 0.2108], ["As", 0.375, 0.625, 0.2108], ["P", 0.625, 0.375, 0.2108], ["As", 0.875, 0.125, 0.2108], ["P", 0.625, 0.875, 0.2108], ["As", 0.875, 0.625, 0.2108], ["Ga", 0.0044, 0.25, 0.1686], ["Ga", 0.2456, 0.0, 0.1686], ["Ga", 0.0044, 0.75, 0.1686], ["Ga", 0.2456, 0.5, 0.1686], ["Ga", 0.5044, 0.25, 0.1686], ["Ga", 0.7456, 0.0, 0.1686], ["Ga", 0.5044, 0.75, 0.1686], ["Ga", 0.7456, 0.5, 0.1686], ["P", 0.125, 0.125, 0.1265], ["As", 0.375, 0.375, 0.1265], ["P", 0.125, 0.625, 0.1265], ["As", 0.375, 0.875, 0.1265], ["P", 0.625, 0.125, 0.1265], ["As", 0.875, 0.375, 0.1265], ["P", 0.625, 0.625, 0.1265], ["As", 0.875, 0.875, 0.1265], ["Ga", 0.0081, 0.9951, 0.0863], ["Ga", 0.2486, 0.2468, 0.0836], ["Ga", 0.9971, 0.5073, 0.0828], ["Ga", 0.2423, 0.7517, 0.0886], ["Ga", 0.4975, 0.0121, 0.0858], ["Ga", 0.744, 0.2446, 0.0829], ["Ga", 0.5125, 0.4932, 0.0851], ["Ga", 0.7551, 0.7513, 0.0801], ["P", 0.1179, 0.3743, 0.0447], ["As", 0.39, 0.1415, 0.0385], ["P", 0.129, 0.8654, 0.0436], ["As", 0.3657, 0.6191, 0.051], ["P", 0.6259, 0.3736, 0.039], ["As", 0.8765, 0.1097, 0.0453], ["P", 0.6301, 0.9015, 0.0454], ["As", 0.8899, 0.625, 0.0296], ["Ga", 0.9886, 0.2562, 0.0065], ["Ga", 0.254, 0.0011, 0.0119], ["Ga", 0.0659, 0.7264, 0.9894], ["Ga", 0.256, 0.4826, 0.0066], ["Ga", 0.4865, 0.3072, 0.9867], ["Ga", 0.7561, 0.9995, 0.9935], ["Ga", 0.5131, 0.7482, 0.0256], ["Ga", 0.7582, 0.4735, 0.9928], ["O", 0.4677, 0.5842, 0.8087], ["Si", 0.9825, 0.1475, 0.7953], ["O", 0.4502, 0.6934, 0.6733], ["O", 0.7049, 0.7827, 0.6904], ["O", 0.656, 0.9865, 0.8253], ["O", 0.8689, 0.1091, 0.6195], ["Si", 0.5827, 0.6159, 0.9516], ["Si", 0.6581, 0.3486, 0.8176], ["O", 0.8689, 0.4179, 0.7241], ["O", 0.6844, 0.478, 0.7971], ["O", 0.5323, 0.1324, 0.7185], ["O", 0.2052, 0.9329, 0.8842], ["O", 0.3883, 0.3177, 0.87], ["O", 0.2548, 0.0386, 0.5943], ["O", 0.2423, 0.6116, 0.8123], ["Si", 0.8816, 0.2736, 0.7233], ["Si", 0.6541, 0.9112, 0.7045], ["O", 0.6411, 0.1063, 0.3938], ["Si", 0.3871, 0.1415, 0.7099], ["O", 0.1101, 0.0898, 0.7859], ["O", 0.0919, 0.1084, 0.452], ["O", 0.0633, 0.6009, 0.8596], ["O", 0.1357, 0.9958, 0.6658], ["O", 0.9524, 0.5372, 0.5817], ["Si", 0.7755, 0.6583, 0.6878], ["Si", 0.8452, 0.2173, 0.948], ["O", 0.9561, 0.5158, 0.7922], ["Si", 0.2153, 0.0871, 0.6389], ["Si", 0.927, 0.5361, 0.7448], ["O", 0.5841, 0.2623, 0.786], ["O", 0.5699, 0.1634, 0.8685], ["O", 0.8766, 0.6619, 0.6527], ["O", 0.4638, 0.4702, 0.6746], ["O", 0.8584, 0.3659, 0.4434], ["Si", 0.9134, 0.5991, 0.5398], ["O", 0.6033, 0.3831, 0.8617], ["O", 0.9254, 0.4196, 0.8671], ["Si", 0.2048, 0.8854, 0.9302], ["O", 0.1352, 0.8898, 0.5474], ["O", 0.3683, 0.2804, 0.721], ["O", 0.8583, 0.3447, 0.9768], ["Si", 0.6511, 0.2481, 0.5111], ["Si", 0.2813, 0.361, 0.7481], ["O", 0.7035, 0.0026, 0.6695], ["O", 0.314, 0.7857, 0.9363], ["O", 0.0165, 0.2988, 0.498], ["O", 0.9809, 0.17, 0.959], ["O", 0.6777, 0.9787, 0.5919], ["Si", 0.5829, 0.4949, 0.7013], ["O", 0.2405, 0.9986, 0.9587], ["O", 0.3466, 0.8201, 0.4751], ["O", 0.4786, 0.9285, 0.5423], ["Si", 0.308, 0.6407, 0.9354], ["O", 0.1145, 0.1893, 0.6317], ["O", 0.2475, 0.5722, 0.6796], ["Si", 0.2741, 0.2875, 0.8417], ["Si", 0.1158, 0.1955, 0.4929], ["O", 0.3722, 0.4867, 0.5376], ["O", 0.6767, 0.5078, 0.9456], ["Si", 0.4072, 0.9379, 0.4985], ["Si", 0.0391, 0.4417, 0.6037], ["O", 0.784, 0.2807, 0.8239], ["Si", 0.1479, 0.8787, 0.6941], ["O", 0.1856, 0.4007, 0.8529], ["O", 0.904, 0.5007, 0.504], ["Si", 0.7725, 0.7483, 0.8356], ["Si", 0.9683, 0.2082, 0.6335], ["O", 0.4831, 0.4839, 0.4683], ["O", 0.2842, 0.8369, 0.6876], ["O", 0.5343, 0.2866, 0.9354], ["O", 0.8867, 0.8937, 0.4477], ["O", 0.8385, 0.8405, 0.8054], ["O", 0.9703, 0.2476, 0.7607], ["O", 0.7913, 0.2889, 0.5189], ["O", 0.3363, 0.4939, 0.7519], ["O", 0.2655, 0.9391, 0.8082], ["Si", 0.2018, 0.0179, 0.5491], ["O", 0.7067, 0.6935, 0.4679], ["Si", 0.6, 0.593, 0.7885], ["O", 0.201, 0.6049, 0.9705], ["O", 0.3628, 0.5655, 0.6105], ["O", 0.6317, 0.1146, 0.5316], ["O", 0.2499, 0.1462, 0.8522], ["O", 0.0817, 0.8183, 0.9446], ["Si", 0.9454, 0.5388, 0.8404], ["O", 0.0595, 0.4653, 0.6516], ["O", 0.7063, 0.9495, 0.7483], ["O", 0.9922, 0.2033, 0.8409], ["Si", 0.2061, 0.9976, 0.7685], ["O", 0.6801, 0.8567, 0.524], ["O", 0.7349, 0.1393, 0.9659], ["O", 0.0561, 0.7485, 0.6046], ["O", 0.4377, 0.5863, 0.9489], ["O", 0.5006, 0.9986, 0.4681], ["O", 0.8304, 0.64, 0.7337], ["O", 0.0146, 0.6972, 0.5271], ["O", 0.5756, 0.5898, 0.7397], ["O", 0.7672, 0.8169, 0.8786], ["Si", 0.6811, 0.7109, 0.5158], ["O", 0.5702, 0.6172, 0.5273], ["O", 0.4292, 0.9817, 0.8591], ["O", 0.6107, 0.6491, 0.999], ["Si", 0.3778, 0.5753, 0.6582], ["Si", 0.8883, 0.3609, 0.4926], ["Si", 0.4065, 0.7874, 0.7076], ["Si", 0.6185, 0.2362, 0.7382], ["O", 0.1621, 0.3759, 0.7197], ["O", 0.936, 0.2351, 0.6804], ["Si", 0.7791, 0.9947, 0.627], ["O", 0.6136, 0.3633, 0.7163], ["O", 0.1705, 0.4488, 0.5811], ["O", 0.7694, 0.8749, 0.9585], ["O", 0.5085, 0.891, 0.7103], ["O", 0.6529, 0.7119, 0.81], ["Si", 0.2876, 0.0042, 0.8514], ["O", 0.6004, 0.7348, 0.9247], ["Si", 0.7648, 0.9613, 0.7926], ["O", 0.8686, 0.0603, 0.7939], ["O", 0.6114, 0.9643, 0.9061], ["O", 0.2772, 0.2979, 0.7923], ["O", 0.2964, 0.0232, 0.5121], ["Si", 0.9598, 0.7744, 0.64], ["Si", 0.131, 0.4954, 0.6926], ["O", 0.7871, 0.6643, 0.5459], ["Si", 0.2818, 0.5408, 0.5709], ["O", 0.2383, 0.2592, 0.4768], ["O", 0.0385, 0.7951, 0.6807], ["O", 0.7582, 0.2, 0.7323], ["O", 0.3107, 0.0582, 0.741], ["O", 0.8722, 0.8828, 0.6275], ["O", 0.3386, 0.3673, 0.9829], ["Si", 0.5041, 0.4879, 0.5164], ["O", 0.8271, 0.2342, 0.9004], ["O", 0.6339, 0.2403, 0.463], ["Si", 0.1963, 0.5472, 0.8536], ["O", 0.5724, 0.3619, 0.5297], ["Si", 0.3519, 0.6104, 0.7803], ["O", 0.835, 0.6254, 0.8482], ["Si", 0.6907, 0.8484, 0.9181], ["Si", 0.8842, 0.2842, 0.8589], ["Si", 0.5211, 0.288, 0.8872], ["O", 0.0512, 0.5753, 0.7231], ["Si", 0.1101, 0.7526, 0.559], ["O", 0.9592, 0.3199, 0.6021], ["Si", 0.5685, 0.0213, 0.8632], ["O", 0.2296, 0.6708, 0.5571], ["O", 0.3699, 0.7289, 0.7518], ["O", 0.2763, 0.5872, 0.892], ["Si", 0.6195, 0.9734, 0.5466], ["O", 0.6893, 0.5492, 0.6739], ["O", 0.3378, 0.1197, 0.664], ["O", 0.1314, 0.9019, 0.742], ["O", 0.1108, 0.1252, 0.5359]]}, "structure_after_r2scan": {"lattice_angstrom": [[11.115, 0.0, 0.0], [0.0, 11.115, 0.0], [0.0, 0.0, 32.96]], "sites_fractional": [["Ga", 0.9827, 0.9882, 0.423], ["Ga", 0.2115, 0.2171, 0.4238], ["Ga", 0.9558, 0.4585, 0.4103], ["Ga", 0.2831, 0.7927, 0.4232], ["Ga", 0.5193, 0.0259, 0.4125], ["Ga", 0.7191, 0.2448, 0.4138], ["Ga", 0.5194, 0.5174, 0.4184], ["Ga", 0.7668, 0.7835, 0.4269], ["P", 0.122, 0.3689, 0.3812], ["As", 0.3491, 0.1214, 0.38], ["P", 0.1255, 0.8752, 0.3833], ["As", 0.373, 0.6349, 0.3826], ["P", 0.6298, 0.3993, 0.3761], ["As", 0.8743, 0.1245, 0.3796], ["P", 0.6288, 0.8713, 0.3799], ["As", 0.873, 0.6351, 0.3818], ["Ga", 0.0022, 0.2448, 0.337], ["Ga", 0.2369, 0.995, 0.3364], ["Ga", 0.009, 0.7482, 0.3383], ["Ga", 0.2451, 0.4997, 0.3377], ["Ga", 0.5112, 0.24, 0.3447], ["Ga", 0.7435, 0.0025, 0.338], ["Ga", 0.5074, 0.7512, 0.3376], ["Ga", 0.7529, 0.5124, 0.3353], ["P", 0.125, 0.125, 0.2951], ["As", 0.375, 0.375, 0.2951], ["P", 0.125, 0.625, 0.2951], ["As", 0.375, 0.875, 0.2951], ["P", 0.625, 0.125, 0.2951], ["As", 0.875, 0.375, 0.2951], ["P", 0.625, 0.625, 0.2951], ["As", 0.875, 0.875, 0.2951], ["Ga", 0.0044, 0.0, 0.2529], ["Ga", 0.2456, 0.25, 0.2529], ["Ga", 0.0044, 0.5, 0.2529], ["Ga", 0.2456, 0.75, 0.2529], ["Ga", 0.5044, 0.0, 0.2529], ["Ga", 0.7456, 0.25, 0.2529], ["Ga", 0.5044, 0.5, 0.2529], ["Ga", 0.7456, 0.75, 0.2529], ["P", 0.125, 0.375, 0.2108], ["As", 0.375, 0.125, 0.2108], ["P", 0.125, 0.875, 0.2108], ["As", 0.375, 0.625, 0.2108], ["P", 0.625, 0.375, 0.2108], ["As", 0.875, 0.125, 0.2108], ["P", 0.625, 0.875, 0.2108], ["As", 0.875, 0.625, 0.2108], ["Ga", 0.0044, 0.25, 0.1686], ["Ga", 0.2456, 0.0, 0.1686], ["Ga", 0.0044, 0.75, 0.1686], ["Ga", 0.2456, 0.5, 0.1686], ["Ga", 0.5044, 0.25, 0.1686], ["Ga", 0.7456, 0.0, 0.1686], ["Ga", 0.5044, 0.75, 0.1686], ["Ga", 0.7456, 0.5, 0.1686], ["P", 0.125, 0.125, 0.1265], ["As", 0.375, 0.375, 0.1265], ["P", 0.125, 0.625, 0.1265], ["As", 0.375, 0.875, 0.1265], ["P", 0.625, 0.125, 0.1265], ["As", 0.875, 0.375, 0.1265], ["P", 0.625, 0.625, 0.1265], ["As", 0.875, 0.875, 0.1265], ["Ga", 0.0065, 0.9965, 0.0857], ["Ga", 0.248, 0.2471, 0.0833], ["Ga", 0.997, 0.5072, 0.0823], ["Ga", 0.2431, 0.7505, 0.0881], ["Ga", 0.4993, 0.0113, 0.0852], ["Ga", 0.7427, 0.2445, 0.0824], ["Ga", 0.5118, 0.494, 0.0844], ["Ga", 0.7548, 0.7496, 0.0798], ["P", 0.1172, 0.3733, 0.044], ["As", 0.3904, 0.1419, 0.0377], ["P", 0.1274, 0.8647, 0.0434], ["As", 0.365, 0.6187, 0.049], ["P", 0.6217, 0.3703, 0.0377], ["As", 0.8737, 0.1091, 0.0437], ["P", 0.6317, 0.9004, 0.0441], ["As", 0.8877, 0.6233, 0.0286], ["Ga", 0.9875, 0.256, 0.0051], ["Ga", 0.2527, 0.0013, 0.0119], ["Ga", 0.0638, 0.7277, 0.9891], ["Ga", 0.2538, 0.482, 0.0052], ["Ga", 0.4798, 0.3031, 0.9842], ["Ga", 0.7548, 0.9963, 0.9906], ["Ga", 0.5114, 0.7496, 0.0236], ["Ga", 0.755, 0.4694, 0.992], ["O", 0.4606, 0.5768, 0.8047], ["Si", 0.9739, 0.1399, 0.7924], ["O", 0.4432, 0.6867, 0.6695], ["O", 0.7029, 0.7762, 0.6878], ["O", 0.6424, 0.9781, 0.8215], ["O", 0.862, 0.1006, 0.6148], ["Si", 0.5796, 0.6123, 0.9503], ["Si", 0.6539, 0.3467, 0.8155], ["O", 0.8635, 0.4101, 0.723], ["O", 0.6781, 0.474, 0.7933], ["O", 0.5237, 0.1274, 0.717], ["O", 0.2022, 0.9331, 0.8844], ["O", 0.3913, 0.2994, 0.8617], ["O", 0.2451, 0.0278, 0.5956], ["O", 0.2382, 0.6141, 0.811], ["Si", 0.8733, 0.2659, 0.7202], ["Si", 0.6504, 0.9046, 0.7012], ["O", 0.604, 0.1456, 0.3865], ["Si", 0.378, 0.1378, 0.7101], ["O", 0.0945, 0.0689, 0.7836], ["O", 0.0813, 0.1019, 0.4515], ["O", 0.0595, 0.6023, 0.8574], ["O", 0.1259, 0.9935, 0.6683], ["O", 0.9457, 0.5288, 0.5765], ["Si", 0.7717, 0.6506, 0.6856], ["Si", 0.8473, 0.2154, 0.9458], ["O", 0.9581, 0.5096, 0.7898], ["Si", 0.2046, 0.0813, 0.6396], ["Si", 0.9237, 0.5285, 0.7427], ["O", 0.5795, 0.2582, 0.7844], ["O", 0.5856, 0.161, 0.8673], ["O", 0.8731, 0.6542, 0.6504], ["O", 0.4579, 0.4641, 0.6712], ["O", 0.8595, 0.3568, 0.4408], ["Si", 0.9088, 0.5929, 0.5348], ["O", 0.5989, 0.3823, 0.8594], ["O", 0.9259, 0.4191, 0.8648], ["Si", 0.2019, 0.8884, 0.9308], ["O", 0.1376, 0.8791, 0.5456], ["O", 0.3628, 0.2763, 0.7225], ["O", 0.857, 0.3426, 0.9749], ["Si", 0.6513, 0.2377, 0.5091], ["Si", 0.2671, 0.3571, 0.7459], ["O", 0.6973, 0.9936, 0.6649], ["O", 0.3116, 0.7895, 0.9375], ["O", 0.009, 0.2874, 0.4983], ["O", 0.9828, 0.1694, 0.9574], ["O", 0.6853, 0.9549, 0.5869], ["Si", 0.5766, 0.4889, 0.6984], ["O", 0.2374, 0.0027, 0.9587], ["O", 0.3496, 0.8281, 0.4711], ["O", 0.4799, 0.9272, 0.5391], ["Si", 0.3046, 0.6446, 0.9353], ["O", 0.1037, 0.1814, 0.6299], ["O", 0.2394, 0.5634, 0.6744], ["Si", 0.2641, 0.2848, 0.8393], ["Si", 0.1084, 0.1845, 0.4932], ["O", 0.362, 0.4695, 0.535], ["O", 0.6681, 0.4987, 0.9455], ["Si", 0.406, 0.9441, 0.4963], ["Si", 0.03, 0.4338, 0.6001], ["O", 0.7823, 0.284, 0.8213], ["Si", 0.1465, 0.8706, 0.6932], ["O", 0.1898, 0.4045, 0.8539], ["O", 0.9136, 0.4981, 0.4974], ["Si", 0.7662, 0.7446, 0.8319], ["Si", 0.9579, 0.2015, 0.6299], ["O", 0.4691, 0.4622, 0.4649], ["O", 0.283, 0.8358, 0.6829], ["O", 0.5207, 0.2813, 0.9321], ["O", 0.8792, 0.8848, 0.4466], ["O", 0.8295, 0.8367, 0.8009], ["O", 0.9679, 0.2318, 0.755], ["O", 0.7845, 0.297, 0.5175], ["O", 0.3184, 0.4917, 0.7494], ["O", 0.2627, 0.9359, 0.8086], ["Si", 0.198, 0.0097, 0.5496], ["O", 0.6848, 0.6787, 0.4606], ["Si", 0.5931, 0.5883, 0.7851], ["O", 0.1973, 0.6061, 0.9695], ["O", 0.3576, 0.5605, 0.6064], ["O", 0.6435, 0.1023, 0.5292], ["O", 0.2302, 0.1457, 0.8501], ["O", 0.0784, 0.8211, 0.9445], ["Si", 0.9441, 0.5376, 0.8377], ["O", 0.0471, 0.4597, 0.6479], ["O", 0.7022, 0.948, 0.7444], ["O", 0.9896, 0.2052, 0.8362], ["Si", 0.2006, 0.9856, 0.7682], ["O", 0.671, 0.8408, 0.5172], ["O", 0.7362, 0.1356, 0.9623], ["O", 0.0542, 0.7359, 0.6025], ["O", 0.4336, 0.5879, 0.9481], ["O", 0.4936, 0.0139, 0.466], ["O", 0.8268, 0.632, 0.7314], ["O", 0.0037, 0.699, 0.5248], ["O", 0.5683, 0.5858, 0.7362], ["O", 0.7654, 0.8138, 0.8748], ["Si", 0.6674, 0.6942, 0.5096], ["O", 0.5588, 0.5999, 0.5221], ["O", 0.4216, 0.9996, 0.8582], ["O", 0.6107, 0.653, 0.9966], ["Si", 0.3715, 0.5684, 0.6544], ["Si", 0.8868, 0.3565, 0.4902], ["Si", 0.402, 0.7814, 0.704], ["Si", 0.6106, 0.2315, 0.7366], ["O", 0.1554, 0.3658, 0.714], ["O", 0.9192, 0.232, 0.6757], ["Si", 0.7784, 0.983, 0.6237], ["O", 0.6051, 0.3574, 0.7138], ["O", 0.1634, 0.438, 0.579], ["O", 0.766, 0.8721, 0.9549], ["O", 0.5055, 0.8834, 0.7067], ["O", 0.645, 0.7072, 0.8069], ["Si", 0.279, 0.0073, 0.8511], ["O", 0.6034, 0.7238, 0.9206], ["Si", 0.7545, 0.958, 0.7898], ["O", 0.8538, 0.0607, 0.7937], ["O", 0.6031, 0.9532, 0.9026], ["O", 0.2506, 0.2965, 0.7901], ["O", 0.2939, 0.0221, 0.5132], ["Si", 0.9603, 0.7643, 0.6386], ["Si", 0.1234, 0.4874, 0.6883], ["O", 0.7766, 0.6464, 0.5379], ["Si", 0.2742, 0.529, 0.5679], ["O", 0.2299, 0.2501, 0.4772], ["O", 0.0415, 0.7835, 0.6785], ["O", 0.7496, 0.1944, 0.7298], ["O", 0.3013, 0.0527, 0.7404], ["O", 0.8772, 0.8767, 0.6266], ["O", 0.3335, 0.3673, 0.98], ["Si", 0.4924, 0.4689, 0.5131], ["O", 0.8315, 0.2326, 0.898], ["O", 0.6414, 0.224, 0.4611], ["Si", 0.1944, 0.5513, 0.8529], ["O", 0.5606, 0.3434, 0.5264], ["Si", 0.3433, 0.6073, 0.7776], ["O", 0.8307, 0.6216, 0.8429], ["Si", 0.6882, 0.8416, 0.9148], ["Si", 0.8833, 0.2842, 0.8562], ["Si", 0.52, 0.2816, 0.8839], ["O", 0.0465, 0.5662, 0.7198], ["Si", 0.1052, 0.7433, 0.5567], ["O", 0.9516, 0.3115, 0.5977], ["Si", 0.5646, 0.0203, 0.8611], ["O", 0.2199, 0.6557, 0.5516], ["O", 0.363, 0.7236, 0.748], ["O", 0.2724, 0.5977, 0.8909], ["Si", 0.6231, 0.9603, 0.5425], ["O", 0.6844, 0.5426, 0.6712], ["O", 0.3265, 0.1197, 0.664], ["O", 0.1368, 0.8818, 0.7417], ["O", 0.1029, 0.113, 0.5359]]}, "definitions": "The barrier for holes is the channel's valence edge less the insulator's, and that for electrons is the insulator's conduction edge less the channel's. By our own rule, the glass's valence edge passes over one filled level for every 20 anions, which in oxides usually puts it 0.2 to 0.7 eV under the highest, and with nitrogen can put it further. Its conduction edge passes over up to as many empty levels that are spread over fewer than ten atoms.", "run_times": ["r²SCAN and HSE06 on the channel's crystal in our DFT code (8 atoms): 49 s on 16 vCPUs (AMD EPYC).", "melt, quench and vibrations of the glass with PET-MAD, 6 runs (117 atoms): 2,438 to 2,602 s each on 4 vCPUs (AMD EPYC).", "r²SCAN relaxation of the glass in our DFT code, 6 runs (117 atoms): 114 to 294 s each on 16 vCPUs (AMD EPYC, Intel Xeon).", "levels of the glass in our DFT code, once with HSE06 and twice with dielectric-dependent PBE0, 6 runs (117 atoms): 205 to 374 s each on 16 vCPUs (AMD EPYC, Intel Xeon).", "melt and quench of the insulator on the channel with PET-MAD, 10 runs (241 atoms): 637 to 1,787 s each on 16 vCPUs (AMD EPYC, Intel Xeon).", "r²SCAN relaxation of the stack in our DFT code, 10 runs (241 atoms): 164 to 292 s each on 16 vCPUs (AMD EPYC, Intel Xeon)."]}